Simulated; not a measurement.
{"material": "amorphous SiO₂/largely crystalline HfO₂ with an oxide layer of 75% Po and 25% Ga", "family": "dipole layers between amorphous silica and largely crystalline hafnia", "design": {"dopant": "Po", "codopant": "Ga", "share": 25}, "added_cations_1e14_per_cm2": {"Ga": 1.81, "Po": 5.44}, "method": "Learned potentials made this structure. NEP89 quenched the two films, and PET-MAD relaxed them, and then, with every mass set to 25 u, melted the middle of the stack at 5000 K, held it at 3200 K for 4.5 ps, cooled it to 1400 K in 9 ps and then to 100 K, and relaxed it. r²SCAN at 500 eV (PAW, Γ point, dipole correction) then relaxed it for up to 12 steps, towards 0.12 eV/Å. Atoms tagged 0 stayed where the potentials put them, and those tagged 2 moved as one body. The undoped stacks' and crystalline oxides' values were calculated beforehand in the DFT code, with the same PAW files. A threshold shift is the vacuum step of a blank, which is the same stack with a layer of HfO₂, less this stack's.", "check_against_measurements": "This method missed its check: for six elements, differences between mean shifts were 0.32 V off, where 0.25 was allowed and predicting no change gives 0.44. That supports a large change's direction, and not its size. The other quantities are unchecked. No measured shift was compared for Ga. No measured shift was compared for Po.", "limits": "There is no silicon channel, gate metal or fixed charge, and the layer was put at the interface by hand. The potentials have no explicit long-range electrostatics. PET-MAD's energies favour large dipoles more than r²SCAN's do, so it probably exaggerates differences between layers. The slab's free faces can set its gap. The melt's height is fixed by an assumed volume for each oxide, which the added thickness mostly repeats.", "note": "This is one small glass. Its step scatters from glass to glass by 0.6 to 1.2 V, depending on the layer, so only the mean of many is a prediction. A state's shares are as the DFT code divides it among the atoms, and another division would give other shares.", "zero_of_the_shifts": "The blank only adds HfO₂ to HfO₂, which should shift nothing, yet its vacuum step lies 0.26 ± 0.05 V from that of the stack with no layer, for an unknown cause. So the zero of these shifts is unsure by about that much, and those from the blank were mostly more negative than the measured ones.", "threshold_shift_of_all_cells_V": {"mean": -0.705, "standard_error": 0.066, "cells": 123, "mean_from_the_stack_with_no_layer": -0.446}, "r2SCAN": {"vacuum_step_hafnia_less_silica_eV": -1.484, "slab_gap_eV": 2.901, "highest_filled_state_shares": {"O": 0.95, "Si": 0.0, "Hf": 0.05, "Po": 0.01, "Ga": 0.0}, "lowest_empty_state_shares": {"O": 0.47, "Si": 0.04, "Hf": 0.0, "Po": 0.49, "Ga": 0.01}, "threshold_shift_V": -0.142, "largest_force_left_eV_per_angstrom": 0.253, "dopants": {"Ga": {"effective_coordination_number": 4.24, "oxygen_bond_angstrom": 1.905, "share_of_its_oxygens_on_Si": 0.11, "share_of_its_oxygens_on_Hf": 0.67}, "Po": {"effective_coordination_number": 3.89, "oxygen_bond_angstrom": 2.102, "share_of_its_oxygens_on_Si": 0.48, "share_of_its_oxygens_on_Hf": 0.35}}, "Si_O_Si_bridges": 41, "oxygens_on_one_Si": 14, "O_O_bonds": 0}, "structure_from_the_learned_potentials": {"cell_angstrom": [10.5, 10.5, 30.0], "elements": "O Si O O O O O O O O O O O Si Si Si O O Si Si O O O O Si Si O Si Si O Si O Si O O O O Si O Si Si O O O Si O O O O O Si O O O O O O O Si O Si O Si O O Si Si Si Si O O O O Hf O O O Hf O O O Hf O O Hf O O Hf Hf O O Hf O O O O Hf O O O O Hf Hf O Hf O Hf Hf O Hf O O O Hf O O Hf O O Hf O O O Hf Hf O Hf O O O O Hf Hf O O Hf O O O O O Hf O O Po O Po O O O Po O Ga O O O O O Ga Po O O Po Po O O O", "tags": "10011000111011110011001000001110011011000111110101101001111000011100110012112122211122112221111112212122222121121222112122112111221221122111222111111111111111111111111", "positions_angstrom": [[7.476, 9.043, 12.37], [8.002, 7.991, 6.353], [7.133, 3.147, 7.724], [7.84, 6.541, 9.783], [9.439, 7.398, 12.871], [8.863, 3.274, 5.816], [6.727, 7.056, 5.966], [1.797, 2.548, 8.803], [5.307, 3.902, 14.131], [3.722, 4.163, 17.23], [2.524, 6.218, 11.289], [3.029, 1.208, 6.889], [9.741, 10.115, 12.549], [6.753, 3.058, 14.099], [0.385, 3.454, 12.168], [2.232, 7.526, 12.234], [7.755, 9.486, 5.691], [6.931, 1.698, 5.467], [3.64, 10.479, 16.212], [1.565, 10.304, 11.214], [6.109, 5.636, 8.099], [7.339, 0.576, 7.827], [0.035, 3.11, 10.635], [2.779, 5.827, 8.705], [5.842, 5.8, 6.512], [6.678, 1.872, 8.594], [9.803, 2.257, 8.272], [6.895, 0.259, 6.269], [4.028, 9.426, 10.004], [1.394, 6.857, 13.448], [10.405, 6.217, 13.396], [10.271, 7.116, 8.484], [10.006, 3.238, 6.953], [1.541, 0.635, 12.679], [4.661, 2.62, 11.586], [5.298, 10.439, 6.271], [5.023, 6.354, 10.246], [6.224, 2.912, 11.23], [10.113, 4.796, 7.399], [2.876, 5.554, 7.105], [8.895, 7.682, 9.142], [6.528, 4.351, 10.521], [10.111, 2.321, 13.061], [1.31, 8.734, 11.556], [8.99, 8.739, 12.043], [2.002, 3.403, 12.436], [8.03, 8.326, 7.938], [1.997, 2.711, 15.111], [1.516, 6.285, 6.52], [2.032, 0.099, 16.619], [10.493, 0.779, 13.354], [4.183, 9.732, 8.436], [6.93, 1.887, 10.165], [0.881, 2.665, 6.304], [4.234, 6.1, 6.381], [9.245, 8.594, 10.432], [1.324, 7.415, 16.317], [3.161, 8.098, 9.825], [3.435, 6.532, 9.987], [3.01, 3.944, 6.911], [10.464, 6.344, 7.06], [6.355, 4.455, 5.697], [4.367, 0.51, 7.474], [10.303, 4.93, 12.427], [0.583, 0.564, 10.138], [6.426, 5.732, 9.682], [2.219, 2.569, 7.223], [7.271, 3.165, 6.111], [0.405, 2.067, 9.478], [5.351, 9.238, 10.899], [9.401, 7.14, 6.054], [5.075, 1.674, 8.377], [2.076, 9.079, 19.204], [9.203, 10.208, 24.105], [4.0, 7.223, 20.817], [7.427, 3.214, 17.213], [5.703, 8.744, 22.712], [9.293, 6.322, 20.224], [2.203, 0.967, 22.525], [2.204, 3.493, 22.713], [7.454, 1.002, 24.481], [7.342, 8.961, 18.84], [2.539, 4.316, 19.758], [0.078, 10.342, 19.756], [7.452, 7.626, 23.001], [3.952, 6.252, 24.473], [3.986, 6.246, 15.577], [3.841, 3.052, 18.872], [2.204, 10.21, 24.106], [3.954, 9.06, 24.533], [9.201, 0.962, 22.522], [5.626, 0.79, 20.448], [9.313, 2.63, 19.155], [7.375, 2.199, 20.921], [0.616, 4.061, 17.394], [6.482, 5.787, 16.181], [6.475, 1.35, 16.947], [3.954, 1.002, 24.476], [2.204, 8.743, 22.714], [7.638, 10.298, 17.352], [5.704, 6.219, 22.52], [2.001, 6.215, 20.229], [3.953, 2.377, 23.006], [9.203, 3.488, 22.717], [5.703, 4.961, 24.102], [7.45, 3.812, 24.532], [3.952, 7.628, 23.003], [4.033, 8.647, 18.99], [7.452, 9.06, 24.528], [4.725, 5.87, 17.415], [5.879, 2.138, 18.861], [0.455, 3.809, 24.532], [7.633, 10.272, 20.307], [5.704, 10.211, 24.105], [9.205, 8.739, 22.714], [0.451, 6.25, 24.482], [7.44, 3.592, 19.359], [5.57, 9.976, 18.902], [9.207, 6.212, 22.521], [1.954, 0.501, 20.329], [2.198, 6.216, 22.523], [3.954, 3.811, 24.531], [0.581, 2.08, 20.923], [9.221, 1.08, 20.448], [0.453, 7.622, 23.007], [3.265, 6.714, 18.481], [5.93, 6.219, 20.466], [6.034, 6.91, 13.311], [0.454, 9.059, 24.533], [7.453, 6.253, 24.473], [9.04, 7.918, 18.728], [2.203, 4.96, 24.105], [7.452, 2.375, 23.007], [8.355, 5.289, 18.576], [4.448, 1.22, 16.96], [0.454, 2.374, 23.006], [5.703, 3.494, 22.711], [0.429, 7.421, 20.98], [5.443, 4.691, 19.158], [2.079, 1.889, 18.798], [5.706, 0.968, 22.524], [9.203, 4.959, 24.105], [0.451, 1.0, 24.477], [7.933, 4.048, 14.561], [8.355, 4.913, 16.414], [3.823, 10.141, 20.541], [1.659, 5.43, 16.049], [4.029, 9.099, 16.968], [6.612, 1.732, 15.009], [3.56, 8.162, 12.805], [5.523, 8.861, 12.97], [10.414, 0.542, 14.937], [5.376, 5.743, 14.507], [0.199, 4.886, 20.441], [0.637, 6.608, 18.69], [7.52, 4.975, 20.824], [3.853, 0.173, 14.619], [10.277, 5.642, 14.932], [0.675, 3.448, 19.39], [0.838, 1.726, 16.411], [7.089, 2.68, 12.571], [7.445, 7.542, 20.785], [3.414, 2.198, 13.351], [0.48, 8.487, 17.929], [5.842, 7.387, 18.678], [4.092, 2.195, 20.8], [3.078, 0.044, 10.714]]}, "structure_after_r2SCAN": {"cell_angstrom": [10.5, 10.5, 30.0], "elements": "O Si O O O O O O O O O O O Si Si Si O O Si Si O O O O Si Si O Si Si O Si O Si O O O O Si O Si Si O O O Si O O O O O Si O O O O O O O Si O Si O Si O O Si Si Si Si O O O O Hf O O O Hf O O O Hf O O Hf O O Hf Hf O O Hf O O O O Hf O O O O Hf Hf O Hf O Hf Hf O Hf O O O Hf O O Hf O O Hf O O O Hf Hf O Hf O O O O Hf Hf O O Hf O O O O O Hf O O Po O Po O O O Po O Ga O O O O O Ga Po O O Po Po O O O", "tags": "10011000111011110011001000001110011011000111110101101001111000011100110012112122211122112221111112212122222121121222112122112111221221122111222111111111111111111111111", "positions_angstrom": [[7.42, 9.278, 12.3], [8.002, 7.991, 6.353], [7.133, 3.147, 7.724], [7.83, 6.57, 9.799], [9.338, 7.556, 12.876], [8.863, 3.274, 5.816], [6.727, 7.056, 5.966], [1.797, 2.548, 8.803], [5.269, 4.388, 14.072], [3.59, 5.169, 17.185], [2.577, 6.341, 11.332], [3.029, 1.208, 6.889], [9.663, 10.246, 12.656], [6.803, 3.662, 14.041], [0.342, 3.625, 12.058], [2.198, 7.699, 12.195], [7.755, 9.486, 5.691], [6.931, 1.698, 5.467], [3.68, 11.207, 16.006], [1.496, 10.438, 11.256], [6.109, 5.636, 8.099], [7.339, 0.576, 7.827], [-0.011, 3.301, 10.524], [2.779, 5.827, 8.705], [5.842, 5.8, 6.512], [6.678, 1.872, 8.594], [9.803, 2.257, 8.272], [6.895, 0.259, 6.269], [3.912, 9.498, 9.983], [1.345, 7.009, 13.4], [10.342, 6.379, 13.324], [10.271, 7.116, 8.484], [10.006, 3.238, 6.953], [1.463, 0.754, 12.688], [4.735, 2.605, 11.695], [5.298, 10.439, 6.271], [5.004, 6.548, 10.171], [6.248, 3.035, 11.223], [10.113, 4.796, 7.399], [2.876, 5.554, 7.105], [8.895, 7.682, 9.142], [6.364, 4.447, 10.47], [10.059, 2.503, 12.946], [1.21, 8.854, 11.534], [8.932, 8.906, 12.02], [1.96, 3.535, 12.27], [8.03, 8.326, 7.938], [1.871, 3.409, 15.102], [1.516, 6.285, 6.52], [2.093, 0.843, 16.469], [10.456, 0.974, 13.338], [4.183, 9.732, 8.436], [6.922, 1.972, 10.182], [0.881, 2.665, 6.304], [4.234, 6.1, 6.381], [9.21, 8.653, 10.416], [0.996, 7.974, 16.162], [3.023, 8.177, 9.807], [3.401, 6.624, 9.959], [3.01, 3.944, 6.911], [10.464, 6.344, 7.06], [6.355, 4.455, 5.697], [4.367, 0.51, 7.474], [10.272, 5.106, 12.344], [0.482, 0.69, 10.208], [6.383, 5.837, 9.662], [2.219, 2.569, 7.223], [7.271, 3.165, 6.111], [0.383, 2.149, 9.48], [5.28, 9.348, 10.82], [9.401, 7.14, 6.054], [5.075, 1.674, 8.377], [2.042, 10.062, 19.037], [9.168, 11.305, 23.986], [3.967, 8.296, 20.687], [7.371, 4.124, 17.124], [5.668, 9.841, 22.592], [9.255, 7.336, 20.111], [2.168, 2.064, 22.406], [2.169, 4.589, 22.594], [7.419, 2.098, 24.362], [7.346, 9.957, 18.831], [2.424, 5.34, 19.706], [0.013, 11.358, 19.654], [7.417, 8.723, 22.882], [3.916, 7.349, 24.353], [3.887, 6.977, 15.398], [3.723, 4.093, 18.879], [2.168, 11.306, 23.987], [3.919, 10.157, 24.413], [9.166, 2.058, 22.403], [5.583, 1.825, 20.342], [9.203, 3.656, 19.07], [7.299, 3.256, 20.79], [0.597, 4.8, 17.4], [6.357, 6.604, 16.069], [6.47, 2.178, 16.973], [3.918, 2.099, 24.357], [2.168, 9.839, 22.595], [7.839, 11.328, 17.433], [5.669, 7.315, 22.401], [1.961, 7.258, 20.186], [3.918, 3.474, 22.886], [9.168, 4.584, 22.597], [5.668, 6.058, 23.982], [7.415, 4.908, 24.412], [3.917, 8.725, 22.884], [4.005, 9.675, 18.882], [7.417, 10.157, 24.409], [4.612, 6.902, 17.289], [5.739, 3.155, 18.736], [0.419, 4.906, 24.412], [7.538, 11.305, 20.292], [5.669, 11.307, 23.986], [9.17, 9.836, 22.594], [0.415, 7.347, 24.362], [7.336, 4.624, 19.242], [5.577, 11.037, 18.684], [9.172, 7.308, 22.401], [1.896, 1.466, 20.206], [2.162, 7.313, 22.403], [3.919, 4.908, 24.412], [0.557, 3.131, 20.747], [9.162, 2.096, 20.335], [0.418, 8.719, 22.887], [3.183, 7.743, 18.383], [5.884, 7.27, 20.35], [5.92, 7.18, 13.081], [0.419, 10.155, 24.414], [7.418, 7.35, 24.354], [9.028, 8.892, 18.541], [2.168, 6.057, 23.985], [7.417, 3.471, 22.888], [8.376, 6.235, 18.42], [4.511, 1.978, 16.584], [0.418, 3.471, 22.886], [5.668, 4.591, 22.592], [0.386, 8.491, 20.848], [5.374, 5.757, 19.033], [2.253, 2.691, 18.667], [5.671, 2.065, 22.405], [9.168, 6.056, 23.986], [0.416, 2.096, 24.358], [7.801, 4.858, 14.432], [8.244, 5.786, 16.279], [3.825, 11.167, 20.406], [1.621, 6.024, 15.979], [4.096, 9.844, 16.774], [6.8, 2.405, 15.037], [3.457, 8.466, 12.772], [5.459, 9.111, 12.835], [10.42, 0.985, 14.961], [5.281, 6.237, 14.461], [0.115, 5.912, 20.458], [0.588, 7.491, 18.65], [7.465, 6.039, 20.682], [3.816, 0.816, 14.369], [10.254, 5.83, 14.866], [0.499, 4.526, 19.317], [0.769, 2.344, 16.314], [7.134, 3.109, 12.562], [7.413, 8.604, 20.652], [3.513, 2.776, 13.386], [0.476, 9.259, 17.734], [5.813, 8.411, 18.566], [4.096, 3.284, 20.743], [2.988, 0.137, 10.668]]}, "run_times": ["melt and quench of 2 cells with the learned potential PET-MAD, 64 runs (167 atoms): 2,151 to 11,276 s each on 4 vCPUs (AMD EPYC, Intel Xeon).", "r²SCAN relaxation, 127 runs (167 atoms): 520 to 3,984 s each on 16 vCPUs (AMD EPYC, Intel Xeon).", "HSE06 single point, 4 runs (167 atoms): 663 to 1,108 s each on 16 vCPUs (AMD EPYC, Intel Xeon)."]}